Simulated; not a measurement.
{"material": "amorphous Zr₇₀Pb₃₀ oxide", "family": "optical oxide films and glasses", "design": {"base": "Zr", "second": "Pb", "second_percent": 30, "third": null, "third_percent": 0, "fourth": null, "fourth_percent": 0}, "nominal_atomic_percent": {"O": 62.96, "Pb": 11.11, "Zr": 25.93}, "method": "One cell of this glass, which learned potentials quenched from the melt and DFT then relaxed. One cell's values scatter about the glass's. Springs kept the hot anions from pairing. So fast a quench leaves more disorder than a real glass has, and the composition may really crystallise or unmix. VASP then calculated the cells in r²SCAN+rVV10 at one k-point, without spin. A learned potential proposes how the ions follow a strain or a field, and directions in which it slides are pinned. That can leave one cell's modulus a fifth too high. The moduli are Voigt's averages, an upper bound. Neighbours are counted within 1.32 times the cation's usual distance to its three nearest anions, and their means are over the cations. The mean bond length averages each kind of bond's median. The formation energy is from the elements' crystals and molecules, with no correction. The electrons' responses are plain r²SCAN's. The spectrum is of independent electrons on a finer mesh, with the empty bands raised by HSE06's shift. Tauc's line is fitted where α is 30,000 to 200,000 per cm, and no gap is given where it ends well below the cells' lowest transitions. The index is at 633 nm, from ε∞ in a finite field, with that spectrum's dispersion.", "check_against_measurements": {"summary": "Against measurements on dense films and bulk glasses of oxides and oxynitrides, this method's mean error, and its root-mean-square error in a change, were: density 1% low and 5% (45 cases); Young's modulus 18% low and 21% (29 cases); index 1% high and 3% (34 cases); dielectric constant κ 3% low and 37% (76 cases); Tauc gap 13% low and 23% (31 cases, and 1 with no value). Over amorphous materials of all sorts, they were 1% high and 2% for 50 bond lengths, and 1% high and 13% for 53 coordination numbers. No formation energy or thermal conductivity was compared.", "properties": {"density": {"bar": "met", "least_change_taken_as_resolved": "12%"}, "Young's modulus": {"bar": "missed, with an error in a change of 21% (23% among films), against a bar of 11% and 64% for predicting no change", "least_change_taken_as_resolved": "26%"}, "refractive index": {"bar": "missed, with an error in a change of 4.1% among films, against a bar of 3.5% and 19% for predicting no change", "least_change_taken_as_resolved": "7%"}, "dielectric constant κ": {"bar": "missed, with an error in a change of 37% (45% among films), against a bar of 15% and 90% for predicting no change", "least_change_taken_as_resolved": "57%"}, "Tauc gap": {"bar": "missed, with an error in a change of 23%, against a bar of 9% and 39% for predicting no change", "least_change_taken_as_resolved": "26%"}, "mean bond length": {"bar": "missed, with an error in a change of 2.7% among films, against a bar of 2% and 22% for predicting no change", "least_change_taken_as_resolved": "4%"}, "mean coordination number": {"bar": "missed, with an error in a change of 13% (15% among films), against a bar of 10% and 69% for predicting no change", "least_change_taken_as_resolved": "17%"}}}, "known_limit": "In the comparison with measurements, five of nine films with much La or Zr had a calculated κ of 1.6 to 1.8 times the measured one, though two of LaLuO₃ had a third too little. So a rise in κ that comes from adding either may not be real.", "atoms_in_the_cell": {"O": 63, "Pb": 11, "Zr": 26}, "density_g_per_cm3": 6.353, "youngs_modulus_gpa": 79.164, "mean_coordination": 5.838, "mean_bond_length_angstrom": 2.211, "formation_energy_ev_per_atom": -3.11, "static_dielectric_constant": 27.144, "refractive_index": 2.24, "tauc_gap_ev": 3.671, "bulk_modulus_gpa": 68.958, "shear_modulus_gpa": 30.246, "electronic_dielectric_constant": 4.775, "hse06_gap_between_levels_at_gamma_ev": 3.759, "failures": [], "structure_from_the_learned_potential": {"cubic_cell_side_angstrom": 11.43, "positions_angstrom": {"O": [[7.95, 6.898, 9.093], [11.119, 9.026, 10.729], [10.758, 2.639, 6.66], [6.501, 9.315, 7.611], [8.446, 9.697, 5.746], [11.316, 11.396, 8.122], [1.215, 7.854, 6.448], [10.267, 0.16, 5.675], [8.136, 3.733, 2.053], [3.677, 9.834, 7.718], [10.455, 1.536, 1.269], [10.588, 5.074, 3.902], [5.343, 10.134, 5.036], [10.59, 6.457, 9.0], [3.164, 8.846, 4.788], [10.459, 4.951, 1.253], [5.145, 0.623, 6.777], [8.733, 10.202, 9.329], [0.481, 5.347, 6.356], [8.734, 9.715, 0.648], [3.813, 0.982, 4.418], [7.491, 0.838, 4.767], [3.522, 2.749, 1.673], [1.683, 1.59, 0.002], [6.521, 7.474, 5.371], [3.211, 6.117, 7.45], [9.928, 2.401, 4.196], [1.407, 2.115, 5.004], [5.142, 3.494, 4.449], [9.535, 7.072, 0.021], [6.819, 6.862, 1.234], [4.89, 8.837, 2.141], [6.334, 10.901, 1.001], [0.458, 7.122, 1.173], [10.314, 8.706, 7.919], [0.7, 3.444, 2.801], [7.729, 3.679, 5.868], [8.742, 6.694, 6.445], [8.0, 1.612, 10.738], [7.923, 5.019, 11.198], [10.513, 8.097, 5.054], [0.15, 9.562, 2.788], [4.387, 6.354, 4.501], [2.39, 4.395, 4.904], [1.477, 6.955, 3.823], [7.213, 8.937, 3.427], [9.333, 7.572, 2.565], [6.264, 4.563, 9.425], [5.838, 11.129, 9.672], [5.312, 7.223, 8.846], [4.558, 5.876, 11.012], [5.975, 5.506, 6.997], [1.435, 10.663, 5.47], [8.196, 0.676, 7.336], [3.536, 9.378, 10.568], [4.182, 3.383, 7.272], [6.468, 8.642, 10.762], [3.456, 3.66, 9.815], [0.515, 4.024, 10.638], [2.62, 1.093, 6.979], [1.7, 6.823, 10.183], [7.678, 5.876, 3.735], [2.234, 5.121, 1.311]], "Pb": [[4.143, 1.455, 8.68], [3.021, 7.321, 0.493], [4.297, 4.742, 2.382], [8.423, 4.578, 8.884], [5.729, 1.493, 3.343], [1.547, 8.856, 9.001], [4.057, 10.658, 0.928], [11.051, 1.683, 10.554], [1.731, 1.408, 2.52], [9.197, 10.941, 3.804], [6.695, 3.149, 0.185]], "Zr": [[7.532, 11.151, 10.722], [4.418, 5.015, 8.587], [0.953, 8.848, 4.532], [5.043, 9.323, 9.177], [2.542, 6.33, 5.655], [10.058, 3.098, 2.321], [3.521, 10.757, 5.913], [0.612, 0.879, 6.48], [0.618, 5.605, 2.559], [2.365, 3.456, 11.41], [11.421, 5.973, 10.801], [0.189, 3.778, 5.082], [5.061, 8.332, 4.113], [6.721, 10.964, 6.324], [10.797, 6.945, 6.854], [6.849, 7.311, 7.381], [8.505, 7.693, 4.53], [6.947, 8.919, 1.434], [9.631, 10.553, 7.434], [8.856, 2.081, 5.902], [6.407, 5.029, 5.115], [3.414, 2.684, 5.558], [9.459, 8.301, 9.786], [8.537, 5.776, 1.687], [10.55, 8.678, 1.263], [6.405, 6.495, 10.639]]}}, "structure_relaxed_by_dft": {"cubic_cell_side_angstrom": 11.394, "positions_angstrom": {"O": [[7.935, 6.847, 9.047], [11.082, 8.985, 10.67], [10.725, 2.633, 6.64], [6.517, 9.313, 7.601], [8.416, 9.655, 5.721], [11.29, 11.323, 8.102], [1.203, 7.819, 6.45], [10.227, 0.158, 5.651], [8.088, 3.716, 2.059], [3.683, 9.822, 7.713], [10.384, 1.501, 1.235], [10.534, 5.055, 3.88], [5.313, 10.091, 5.024], [10.532, 6.387, 8.959], [3.142, 8.814, 4.774], [10.415, 4.932, 1.244], [5.12, 0.659, 6.745], [8.717, 10.198, 9.303], [0.487, 5.315, 6.327], [8.746, 9.738, 0.652], [3.789, 0.964, 4.394], [7.458, 0.847, 4.746], [3.478, 2.696, 1.727], [1.684, 1.511, 11.34], [6.481, 7.443, 5.345], [3.212, 6.134, 7.449], [9.89, 2.372, 4.167], [1.4, 2.079, 4.966], [5.139, 3.479, 4.46], [9.486, 7.065, 0.024], [6.773, 6.832, 1.232], [4.887, 8.821, 2.094], [6.362, 10.877, 1.021], [0.445, 7.102, 1.167], [10.258, 8.654, 7.907], [0.679, 3.408, 2.788], [7.727, 3.691, 5.879], [8.703, 6.652, 6.405], [7.984, 1.669, 10.686], [7.919, 4.995, 11.165], [10.479, 8.065, 5.042], [0.141, 9.563, 2.789], [4.362, 6.321, 4.474], [2.389, 4.356, 4.889], [1.466, 6.925, 3.821], [7.157, 8.933, 3.427], [9.266, 7.609, 2.534], [6.256, 4.538, 9.404], [5.822, 11.116, 9.695], [5.321, 7.229, 8.816], [4.54, 5.899, 10.901], [5.948, 5.496, 6.99], [1.428, 10.628, 5.459], [8.169, 0.675, 7.315], [3.567, 9.33, 10.559], [4.141, 3.383, 7.295], [6.582, 8.63, 10.695], [3.48, 3.633, 9.855], [0.508, 3.986, 10.606], [2.601, 1.106, 6.962], [1.686, 6.797, 10.142], [7.66, 5.875, 3.716], [2.225, 5.081, 1.322]], "Pb": [[4.105, 1.457, 8.699], [3.018, 7.305, 0.5], [4.286, 4.733, 2.399], [8.43, 4.522, 8.844], [5.701, 1.499, 3.284], [1.516, 8.868, 8.96], [4.073, 10.673, 0.906], [11.0, 1.66, 10.472], [1.733, 1.339, 2.574], [9.183, 10.955, 3.728], [6.623, 3.161, 0.162]], "Zr": [[7.544, 11.158, 10.7], [4.395, 5.029, 8.609], [0.946, 8.82, 4.528], [5.056, 9.305, 9.152], [2.523, 6.29, 5.653], [10.011, 3.072, 2.288], [3.505, 10.716, 5.898], [0.607, 0.868, 6.466], [0.614, 5.588, 2.544], [2.336, 3.381, 0.013], [11.38, 5.94, 10.753], [0.189, 3.749, 5.045], [5.034, 8.301, 4.067], [6.689, 10.943, 6.283], [10.747, 6.895, 6.844], [6.839, 7.3, 7.341], [8.48, 7.702, 4.514], [6.972, 8.896, 1.433], [9.59, 10.5, 7.402], [8.824, 2.075, 5.893], [6.401, 5.023, 5.112], [3.422, 2.66, 5.566], [9.37, 8.279, 9.766], [8.502, 5.763, 1.696], [10.536, 8.687, 1.245], [6.418, 6.475, 10.596]]}}, "run_times": ["melt and quench on the learned potential PET-MAD-S 1.6 (with VASP's single points, to correct its pressure), 6 runs (100 to 102 atoms): 3,357 to 5,413 s each on 4 vCPUs (AMD EPYC, Intel Xeon).", "r²SCAN+rVV10 relaxation in VASP, 6 runs (100 to 102 atoms): 335 to 1,082 s each on 16 vCPUs (AMD EPYC, Intel Xeon).", "r²SCAN response to a field in VASP, 4 runs (100 atoms): 1,357 to 2,713 s each on 16 vCPUs (AMD EPYC, Intel Xeon).", "r²SCAN response to a field in VASP (again, by damped steps, as the Born charges had missed their sum rule), 4 runs (100 atoms): 3,363 to 4,603 s each on 16 vCPUs (AMD EPYC, Intel Xeon).", "r²SCAN+rVV10 force constants in VASP, 4 runs (100 atoms): 366 to 719 s each on 16 vCPUs (AMD EPYC).", "r²SCAN+rVV10 elastic constants in VASP, 6 runs (100 to 102 atoms): 722 to 1,812 s each on 16 vCPUs (AMD EPYC).", "HSE06 levels in VASP, 4 runs (100 atoms): 278 to 522 s each on 16 vCPUs (AMD EPYC, Intel Xeon).", "r²SCAN optical spectrum in VASP, 4 runs (100 atoms): 663 to 1,465 s each on 16 vCPUs (AMD EPYC, Intel Xeon)."]}